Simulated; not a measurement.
{"formula": "Pb8O5(PO4)2", "space_group": "C2/m", "property": "one free layer's structure and bands, and the energy to peel it off the crystal", "method": {"name": "r²SCAN+rVV10, with HSE06 for the gap that is marked so", "program": "dft", "known_error": "In our tests its exfoliation energies lay within the wide scatter of measurements for three crystals and 35% under the one measurement for a fourth, the gaps of 11 monolayers were on average a fifth narrower than tunnelling spectra give on a substrate (which itself narrows them), and the ionisation energies of three dichalcogenides were within 0.15 eV of the usual values on a substrate, so that with the narrow gaps their affinities came out 0.4 to 0.6 eV too large, while wide-gap BN's ionisation energy was 1.5 eV too small. Those tests were all without HSE06."}, "notes": ["Here k is in the reciprocal vectors of the layer's cell.", "The layer's other figures leave out spin–orbit coupling.", "The layer was relaxed with about 14 Å of vacuum between its images, keeping its symmetry, and wasn't tested for distortions or unstable vibrations. Its cell is converged to about 0.3% by its stress, with any steps made between relaxations in fixed cells.", "The space group and the ground state are the bulk crystal's, as are the sizes of the errors in the later notes, though their warnings about the method hold for the layer too.", "The remaining notes are on the crystal's structure and ground state.", "The gap in r²SCAN+rVV10 is typically 20 to 30% too narrow, by our tests.", "With spin–orbit coupling a gap in r²SCAN+rVV10 is usually too narrow, so it needn't be nearer the real one than the gap without."], "caution": "Some of these results are doubtful; see the notes after them.", "values": {"exfoliation_energy_meV_per_Å2": 49.5, "exfoliation_energy_meV_per_atom": 58, "exfoliation_energy_without_relaxing_the_layer_meV_per_Å2": 73.0, "layer_band_gap_eV": 3.14, "layer_gap_is_direct": null, "layer_least_direct_gap_eV": 3.16, "layer_least_direct_gap_at": "a point near k = (0.19, 0.19)", "layer_band_gap_hse06_eV": 3.76, "layer_band_gap_with_spin_orbit_eV": 2.9, "layer_ionisation_energy_eV": 6.02, "layer_electron_affinity_eV": 2.87, "layer_magnetic_order": "none", "layer_thickness_between_outermost_nuclei_Å": 13.74, "layer_strain_when_freed_percent": {"least": -4.1, "greatest": 4.1}, "layer_spacing_in_the_crystal_Å": 14.16, "shortest_contact_between_layers_Å": 2.76}, "structure": {"free_layer": {"layer_group_in_its_standard_setting": "c2/m11", "cell": {"a": 7.343, "b": 7.343, "gamma": 87.99}, "columns": ["element", "x", "y", "height_Å"], "atoms": [["Pb", 0.2887, 0.255, -5.831], ["Pb", 0.745, 0.7113, -5.831], ["Pb", 0.2448, 0.7552, -5.422], ["Pb", 0.9597, 0.0403, -3.357], ["Pb", 0.0082, 0.5342, -2.77], ["Pb", 0.4658, 0.9918, -2.77], ["Pb", 0.4812, 0.5188, -2.766], ["Pb", 0.2251, 0.7749, -0.156], ["Pb", 0.7749, 0.2251, 0.156], ["Pb", 0.5188, 0.4812, 2.766], ["Pb", 0.5342, 0.0082, 2.77], ["Pb", 0.9918, 0.4658, 2.77], ["Pb", 0.0403, 0.9597, 3.357], ["Pb", 0.7552, 0.2448, 5.422], ["Pb", 0.255, 0.2887, 5.831], ["Pb", 0.7113, 0.745, 5.831], ["P", 0.7231, 0.2769, -5.565], ["P", 0.2462, 0.2462, 0.0], ["P", 0.7538, 0.7538, 0.0], ["P", 0.2769, 0.7231, 5.565], ["O", 0.649, 0.351, -6.87], ["O", 0.8744, 0.1256, -5.597], ["O", 0.56, 0.2011, -4.738], ["O", 0.7989, 0.44, -4.738], ["O", 0.2503, 0.4738, -4.303], ["O", 0.5262, 0.7497, -4.303], ["O", 0.2334, 0.0367, -4.286], ["O", 0.9633, 0.7666, -4.286], ["O", 0.2605, 0.7395, -2.312], ["O", 0.2223, 0.0938, -1.062], ["O", 0.9062, 0.7777, -1.062], ["O", 0.2268, 0.4338, -0.686], ["O", 0.5662, 0.7732, -0.686], ["O", 0.4338, 0.2268, 0.686], ["O", 0.7732, 0.5662, 0.686], ["O", 0.0938, 0.2223, 1.062], ["O", 0.7777, 0.9062, 1.062], ["O", 0.7395, 0.2605, 2.312], ["O", 0.0367, 0.2334, 4.286], ["O", 0.7666, 0.9633, 4.286], ["O", 0.4738, 0.2503, 4.303], ["O", 0.7497, 0.5262, 4.303], ["O", 0.2011, 0.56, 4.738], ["O", 0.44, 0.7989, 4.738], ["O", 0.1256, 0.8744, 5.597], ["O", 0.351, 0.649, 6.87]], "relaxed_in": "r²SCAN+rVV10"}, "bulk_crystal": {"cell": {"a": 10.632, "b": 10.152, "c": 14.323, "beta": 98.63}, "sites": [["Pb", "4i", 0.0681, 0, 0.2089], ["Pb", "4i", 0.1582, 0, 0.6151], ["Pb", "4i", 0.2441, 0, 0.9889], ["Pb", "4i", 0.4295, 0, 0.8001], ["Pb", "8j", 0.0925, 0.2546, 0.4095], ["Pb", "8j", 0.1899, 0.2414, 0.7969], ["P", "4g", 0, 0.2452, 0], ["P", "4i", 0.3436, 0, 0.4028], ["O", "4i", 0.2004, 0, 0.3614], ["O", "4i", 0.2281, 0, 0.8359], ["O", "4i", 0.3564, 0, 0.5113], ["O", "8j", 0.0289, 0.1425, 0.7094], ["O", "8j", 0.0728, 0.157, 0.9375], ["O", "8j", 0.0961, 0.3314, 0.0646], ["O", "8j", 0.0957, 0.3749, 0.634], ["O", "8j", 0.1919, 0.3564, 0.3069]], "relaxed_in": "r²SCAN+rVV10", "starting_structure": "a measured one from the Crystallography Open Database"}}, "ground_state": {"method": "r²SCAN+rVV10", "program": "dft", "energy_above_hull_meV_per_atom": 0, "magnetic_order": "none"}, "notes_on_the_results": {"notes": ["The layer changes its shape when it's freed, with atoms moving by up to 1.1 Å.", "The layer's gap comes out indirect, with its valence top at a point near k = (0.25, 0.25) and its conduction bottom at Γ, but by under 0.1 eV, too little for the method to settle.", "In HSE06, by the DFT code, at the same positions and without spin–orbit coupling, the layer's gap is 3.76 eV, direct or nearly so. The crystal's gap in HSE06 is 3.01 eV.", "In the DFT code's r²SCAN+rVV10, the layer's gap is 2.90 eV with spin–orbit coupling and 3.14 eV without. The edges weren't searched for, so the gap with it may be narrower.", "The shortest contact between the crystal's layers is Pb–O, which may be partly a chemical bond, unlike those in the van der Waals crystals of our tests.", "The longer bonds between the layers would make the crystal count as three-dimensional if all were about 0.1 Å shorter, so calling it layered says little about how firmly the layers hold.", "The remaining notes are on the crystal's structure and ground state.", "The ground state's band edges weren't searched for again with spin–orbit coupling, so its gap with that may be too wide."]}, "run_times": {"this_property": ["r²SCAN+rVV10 single point, 10 runs (46 atoms): from 11 s to 15 s (both of those: 18 k-points) on 16 vCPUs, summing to 2.1 min.", "r²SCAN+rVV10 relaxation in a fixed cell, 6 runs (46 atoms, 9 k-points, cell with vacuum): from 25 s (8 steps) to 34 s (10 steps) on 16 vCPUs (AMD EPYC), summing to 2.9 min.", "r²SCAN+rVV10 single point with band energies, 6 runs (46 atoms, 9 k-points, cell with vacuum): from 25 s (bands at 15 k-points) to 44 s (bands at 28 k-points) on 16 vCPUs (AMD EPYC), summing to 3.1 min.", "HSE06 single point with band energies, 2 runs (46 atoms): 39 s (16 k-points, bands at 1 k-point) and 48 s (9 k-points, bands at 3 k-points, cell with vacuum) on 32 vCPUs (AMD EPYC).", "r²SCAN+rVV10+SOC single point with band energies (46 atoms, 9 k-points, bands at 11 k-points, cell with vacuum): 66 s on 16 vCPUs (AMD EPYC).", "Together these used 3.2 vCPU-hours."]}}